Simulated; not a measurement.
{"formula": "AgZn7", "space_group": "Fm-3m", "property": "orbital make-up of the electronic states", "method": {"name": "r²SCAN, with Löwdin's projections of the states", "program": "our DFT code", "known_error": "In our tests on 61 crystals, our DFT code and VASP agreed within 0.05 eV on a centre and 1 point on a share nine times in ten, but another choice of orbitals often changes a share by 10 to 60% of itself, and typically moves a centre by 0.1 eV, or by 0.3 for an early metal's d and 0.7 for a metal's p."}, "notes": ["Our DFT code projects the states on free atoms' orbitals, made orthogonal by Löwdin's method, and our own script averages over energy, so counts and shares are approximate.", "A shell's centre is the mean energy of the middle 80% of its filled states, over all its element's atoms, and its marks are the means around their 10% and 90% points. Its count includes its share of the bonds, so a formally empty shell has one too.", "In our tests against measurement (in arXiv:1505.05245 and arXiv:2007.11150), r²SCAN put the d states of Zn and Cd 1.6 to 3.2 eV too high.", "Energies are from the Fermi level, and states are counted down to −12 eV, or −17 for Zn 3d. A shell may have gaps between its marks, so its centre is a mean and needn't be a level. Weight in a distant band can pull a mark far out, and the centre too.", "Densities of states are of both spins, and are converged to about 5%, except beside narrow peaks and in dips. Those at the Fermi level are averaged over about 0.1 eV, so beside a steep edge they take in its tail."], "caution": "Some of these results are doubtful; see the notes after them.", "values": {"filled_shells": {"Ag 4d": {"electrons_per_atom": 9.8, "centre_eV": -5.87, "lower_mark_eV": -7.5, "upper_mark_eV": -4.8}, "Zn 3d": {"electrons_per_atom": 10.0, "centre_eV": -8.02, "lower_mark_eV": -8.7, "upper_mark_eV": -7.4}}, "states_at_the_fermi_level_per_eV_per_atom": 0.31, "mean_states_per_eV_per_atom_in_ranges_from_the_fermi_level": {"−1.5 to 0 eV": 0.25, "−0.3 to 0 eV": 0.27, "0 to 0.3 eV": 0.3, "0 to 1.5 eV": 0.29}, "shares_at_the_fermi_level_percent": {"Zn 3d": 3, "Ag 4d": 3, "the rest": 95}, "states_at_the_fermi_level_per_eV_per_atom_of_its_element": {"Ag 4d": 0.067, "Zn 3d": 0.01}}, "structure": {"cell": {"a": 7.751}, "sites": [["Ag", "4a", 0, 0, 0], ["Zn", "4b", 0.5, 0.5, 0.5], ["Zn", "24d", 0, 0.25, 0.25]], "relaxed_in": "r²SCAN", "starting_structure": "a calculated one from the Alexandria database"}, "ground_state": {"method": "r²SCAN", "program": "our DFT code", "energy_above_hull_meV_per_atom": 51, "magnetic_order": "none"}, "notes_on_the_results": {"notes": ["Within 1.5 eV of the Fermi level the density of states, per eV and atom and averaged over about 0.1 eV, is highest (0.32) at +0.35 eV. Within 1.5 eV of the Fermi level it is lowest (0.23) at −0.75 eV.", "The rest of the states lies in shells that aren't named, such as most elements' outer s, or in no orbital, as between the atoms. At the Fermi level it is so large that the named shells are a poor description. Most metals' empty p shells aren't projected on, so their neighbours' counts and shares take in part of that weight."]}, "run_times": {"this_property": ["Our DFT code, r²SCAN single point with density of states (8 atoms, 8×8×8 k-mesh, 15×15×15 k-mesh for the density of states): 21 s on 4 vCPUs (AMD EPYC)."]}}